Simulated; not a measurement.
{"formula": "Hf4ZrIn", "space_group": "C2/m", "property": "orbital make-up of the electronic states", "method": {"name": "r²SCAN, with Löwdin's projections of the states", "program": "our DFT code", "known_error": "In our tests on 61 crystals, our DFT code and VASP agreed within 0.05 eV on a centre and 1 point on a share nine times in ten, but another choice of orbitals often changes a share by 10 to 60% of itself, and typically moves a centre by 0.1 eV, or by 0.3 for an early metal's d and 0.7 for a metal's p."}, "notes": ["Our DFT code projects the states on free atoms' orbitals, made orthogonal by Löwdin's method, and our own script averages over energy, so counts and shares are approximate.", "A shell's centre is the mean energy of the middle 80% of its filled states, over all its element's atoms, and its marks are the means around their 10% and 90% points. Its count includes its share of the bonds, so a formally empty shell has one too.", "Energies are from the Fermi level, and states are counted down to −17 eV. A shell may have gaps between its marks, so its centre is a mean and needn't be a level. Weight in a distant band can pull a mark far out, and the centre too.", "Densities of states are of both spins, and are converged to about 5%, except beside narrow peaks and in dips. Those at the Fermi level are averaged over about 0.1 eV, so beside a steep edge they take in its tail.", "The rest of the states lies in shells that aren't named, such as most elements' outer s, or in no orbital, as between the atoms. Most metals' empty p shells aren't projected on, so their neighbours' counts and shares take in part of that weight.", "These states are calculated without spin–orbit coupling, which would split Hf 5d and In 5p."], "values": {"filled_shells": {"Hf 5d": {"electrons_per_atom": 3.0, "centre_eV": -1.5, "lower_mark_eV": -3.6, "upper_mark_eV": -0.3}, "Zr 4d": {"electrons_per_atom": 3.1, "centre_eV": -1.5, "lower_mark_eV": -3.5, "upper_mark_eV": -0.3}, "In 5s": {"electrons_per_atom": 1.1, "centre_eV": -6.42, "lower_mark_eV": -7.5, "upper_mark_eV": -3.9}, "In 5p": {"electrons_per_atom": 2.5, "centre_eV": -2.59, "lower_mark_eV": -4.7, "upper_mark_eV": -0.6}}, "states_at_the_fermi_level_per_eV_per_atom": 1.03, "mean_states_per_eV_per_atom_in_ranges_from_the_fermi_level": {"−1.5 to 0 eV": 1.09, "−0.3 to 0 eV": 0.97, "0 to 0.3 eV": 1.11, "0 to 1.5 eV": 0.97}, "shares_at_the_fermi_level_percent": {"Hf 5d": 65, "Zr 4d": 21, "In 5p": 4, "In 5s": 1, "the rest": 9}, "states_at_the_fermi_level_per_eV_per_atom_of_its_element": {"Hf 5d": 1.01, "Zr 4d": 1.33, "In 5s": 0.037, "In 5p": 0.24}}, "structure": {"cell": {"a": 5.477, "b": 9.397, "c": 5.497, "beta": 109.74}, "sites": [["Hf", "4g", 0, 0.339, 0], ["Hf", "4h", 0, 0.1684, 0.5], ["Zr", "2a", 0, 0, 0], ["In", "2d", 0, 0.5, 0.5]], "relaxed_in": "r²SCAN", "starting_structure": "a calculated one from the Alexandria database"}, "ground_state": {"method": "r²SCAN", "program": "our DFT code", "energy_above_hull_meV_per_atom": 85, "magnetic_order": "none"}, "notes_on_the_results": {"notes": ["Within 1.5 eV of the Fermi level the density of states, per eV and atom and averaged over about 0.1 eV, is highest (1.30) at −0.90 eV. It stays above half of that from −2.18 to +1.48 eV, which reaches beyond those 1.5 eV. Within 1.5 eV of the Fermi level it is lowest (0.57) at the upper end of that range."]}, "run_times": {"this_property": ["Our DFT code, r²SCAN single point with density of states (6 atoms, 448 k-points, 2,925-point k-mesh for the density of states): 99 s on 16 vCPUs (Intel Xeon)."]}}